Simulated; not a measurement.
{"formula": "Rb2KLuCl6", "space_group": "Fm-3m", "property": "spin–orbit splittings at the band edges", "method": {"name": "r²SCAN with spin–orbit coupling", "program": "dft", "known_error": "In our tests on 11 semiconductors with no atom heavier than tellurium, r²SCAN's split-off energies were typically 5% under the measured ones (in Carrier and Wei, arXiv:cond-mat/0403409), while its gaps are usually too narrow, and its spin splittings have had only one test against measurement (Sakano et al., arXiv:1205.3005)."}, "notes": ["The bands, and so the gap, were made self-consistent with spin–orbit coupling, with no atom moved.", "The crystal has an inversion, which with time reversal keeps every level twofold, so no band's spins are split.", "The remaining notes are on the crystal's structure and ground state.", "The gap of a halide in r²SCAN+rVV10 is typically 25 to 35% too narrow, by our tests."], "values": {"r²SCAN_gap_without_the_coupling_eV": 5.65, "r²SCAN_gap_with_the_coupling_eV": 5.63, "valence_top_at": "Γ", "conduction_bottom_at": "Γ", "valence_spin_splitting_meV": 0, "valence_spin_splitting_coefficient_α_eV_Å": 0, "conduction_spin_splitting_meV": 0, "conduction_spin_splitting_coefficient_α_eV_Å": 0}, "structure": {"cell": {"a": 10.907}, "sites": [["Rb", "8c", 0.25, 0.25, 0.25], ["K", "4a", 0, 0, 0], ["Lu", "4b", 0.5, 0.5, 0.5], ["Cl", "24e", 0.2656, 0, 0]], "relaxed_in": "r²SCAN+rVV10", "starting_structure": "a calculated one from the Materials Project"}, "ground_state": {"method": "r²SCAN+rVV10", "program": "dft", "energy_above_hull_meV_per_atom": 48, "magnetic_order": "none"}, "notes_on_the_results": {"notes": ["Without the coupling, the valence edge at Γ is a threefold level. With it, the second pair of levels there lies under 1 meV lower than the first, and the third 63 meV lower. The closest fit to one threefold level has a split-off energy of 63 meV. That doesn't count as a value, since without the coupling another level lies only 154 meV beyond it, and may be among those pairs.", "Without the coupling, the conduction edge isn't a threefold level that lies clear of the other bands, so it gets no split-off energy."]}, "run_times": {"this_property": ["r²SCAN single point, 2 runs (10 atoms): 7 s (3×3×3 k-mesh) and 12 s (5×5×5 k-mesh) on 4 vCPUs (Intel Xeon).", "r²SCAN single point with band energies, 2 runs (10 atoms, 3×3×3 k-mesh): 8 s (bands at 2 k-points) and 12 s (bands at 20 k-points) on 4 vCPUs (Intel Xeon).", "r²SCAN+SOC single point with band energies (10 atoms, 3×3×3 k-mesh, with a search for the band edges over many further k-points): 8 s on 16 vCPUs (Intel Xeon).", "Together these used 4.7 vCPU-minutes."]}}